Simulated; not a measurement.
{"formula": "BiBO3", "space_group": "P2/c", "property": "elastic stiffness", "method": {"name": "r²SCAN, from the stresses under small strains with the atoms relaxed, at 0 K", "program": "dft", "known_error": "In our tests of r²SCAN on semiconductors and insulators without moments, the bulk modulus was typically 6% from the measured one (167 crystals), and the shear modulus 4%, mostly too high (57)."}, "notes": ["The values leave out spin–orbit coupling.", "The remaining notes are on the crystal's structure and ground state.", "With spin–orbit coupling a gap in r²SCAN is usually too narrow, so it needn't be nearer the real one than the gap without."], "caution": "Some of these results are doubtful; see the notes after them.", "structure": {"cell": {"a": 4.425, "b": 4.861, "c": 6.262, "beta": 105.62}, "sites": [["Bi", "2e", 0, 0.2221, 0.25], ["B", "2f", 0.5, 0.7148, 0.25], ["O", "2f", 0.5, 0.4352, 0.25], ["O", "4g", 0.2374, 0.1416, 0.6313]], "relaxed_in": "r²SCAN", "starting_structure": "a calculated one from the Alexandria database"}, "values": {"bulk_modulus_GPa": null, "shear_modulus_GPa": null, "young_modulus_GPa": null, "poisson_ratio": null, "elastically_stable": null, "elastic_constants_GPa": null, "density_g_per_cm3": 6.86}, "ground_state": {"method": "r²SCAN", "program": "dft", "energy_above_hull_meV_per_atom": 24, "magnetic_order": "none"}, "notes_on_the_results": {"notes": ["Two cells with opposite strains lie on average 0.66 meV per atom lower than they would if their stress were linear in the strain, so the stresses give no reliable elastic constants. That happens where the structure is a shallow saddle at 0 K, so that a small strain of either sign tips its atoms off their places.", "A linear fit to the stresses all the same gives, in GPa, C₁₁ = 214, C₁₂ = 85.5, C₁₃ = 105, C₂₂ = 115, C₂₃ = 13.1, C₃₃ = 145, C₄₄ = 4.3, C₅₅ = 35.5, C₆₆ = 2.5, C₁₅ = 33.6, C₂₅ = 9.1, C₃₅ = 42.1, C₄₆ = −9.9 (atoms relaxed under strains of about 1%, x along a and y in the plane of a and b). By those the crystal would be mechanically unstable, but such a fit can't show that it is. These numbers may be far off, and don't count as results.", "The remaining notes are on the crystal's structure and ground state.", "Another structure of this formula, a measured one (COD 7209481) in space group P2_1/c, lies 24 meV per atom below the crystal.", "Without spin–orbit coupling, a wide gap in r²SCAN of an oxide of Bi is typically within about 10% of the measured edge of absorption."]}, "run_times": {"this_property": ["r²SCAN relaxation in a fixed cell for the elastic constants, 9 runs (10 atoms, 150 k-points): from 7 s (4 steps) to 24 s (10 steps) on 16 vCPUs (AMD EPYC), summing to 2.0 min."]}}